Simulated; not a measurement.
{"material": "amorphous Al₇₆Hf₁₇Si₇ oxynitride with 8% N", "nominal_atomic_percent": {"Al": 29.71, "Hf": 6.65, "N": 4.87, "O": 56.03, "Si": 2.74}, "how_its_cells_were_made": "The learned potential PET-MAD-S 1.6 cooled 6 melts of about 101 atoms (starting temperature 3100 to 3800 K) at 69 to 83 K/ps, with its pressure corrected to DFT's, to 45% of their starting temperature, and then to 300 K in a few ps. VASP, in r²SCAN+rVV10 without spin, then relaxed each glass's atoms and volume at 0 K. Springs kept the hot anions from pairing. So fast a quench leaves more disorder than a real glass has, and the composition may really crystallise or unmix.", "cell": "Number 5 of 6. One cell's values scatter about the glass's.", "atoms_in_the_cell": {"Al": 31, "Hf": 7, "N": 5, "O": 59, "Si": 3}, "structure": {"method": "A learned potential's quench, last relaxed in r²SCAN+rVV10 by our DFT code.", "cubic_cell_side_angstrom": 10.649, "positions_angstrom": {"Al": [[10.12, 5.86, 6.88], [9.45, 8.41, 7.64], [3.87, 9.81, 8.31], [7.4, 0.29, 7.31], [7.51, 1.3, 9.84], [4.02, 5.56, 2.73], [6.77, 6.51, 5.25], [0.74, 6.45, 9.77], [2.12, 0.56, 1.53], [2.51, 8.36, 3.38], [5.74, 9.87, 10.22], [3.05, 4.64, 10.36], [4.25, 5.76, 7.69], [8.57, 3.49, 7.92], [0.83, 3.11, 9.49], [4.88, 7.15, 10.41], [6.4, 2.06, 4.65], [6.08, 4.44, 9.86], [7.06, 6.33, 7.93], [9.88, 0.66, 3.61], [0.39, 9.16, 4.8], [1.29, 1.83, 4.53], [1.39, 3.41, 1.99], [3.49, 3.42, 5.69], [1.13, 0.14, 8.77], [1.57, 8.01, 7.06], [2.11, 8.87, 0.23], [10.3, 9.09, 2.01], [1.7, 5.41, 4.19], [7.68, 9.65, 4.96], [9.64, 1.47, 0.97]], "Hf": [[7.93, 7.2, 0.32], [9.55, 4.22, 4.43], [4.43, 8.12, 5.78], [9.27, 4.24, 0.4], [5.87, 8.06, 2.72], [4.13, 2.62, 2.82], [7.07, 4.94, 2.79]], "N": [[5.7, 6.53, 6.73], [2.14, 1.93, 2.85], [0.36, 6.94, 8.08], [0.25, 2.82, 0.69], [4.5, 5.47, 9.6]], "O": [[2.89, 4.35, 1.51], [5.25, 4.19, 2.3], [6.6, 8.24, 4.87], [8.5, 1.12, 2.42], [2.62, 6.6, 3.28], [5.97, 1.58, 2.94], [7.42, 3.41, 4.34], [8.23, 9.52, 6.73], [3.19, 7.12, 7.15], [1.42, 4.8, 9.76], [7.21, 4.58, 8.44], [2.18, 9.59, 7.93], [9.11, 0.35, 10.35], [2.22, 7.2, 10.46], [8.8, 8.94, 1.1], [4.81, 9.64, 6.87], [4.69, 2.4, 4.86], [0.64, 8.35, 3.23], [7.93, 1.85, 8.07], [0.78, 0.18, 4.57], [9.32, 4.24, 6.53], [6.14, 8.54, 0.69], [6.54, 6.96, 9.49], [3.0, 2.91, 9.83], [8.54, 6.8, 7.1], [7.03, 0.67, 5.55], [3.95, 4.21, 7.09], [10.15, 2.26, 4.27], [7.24, 5.04, 0.51], [9.82, 3.84, 9.09], [4.38, 0.55, 9.31], [0.66, 4.44, 3.2], [2.58, 9.46, 1.88], [0.09, 0.25, 1.97], [5.66, 2.7, 10.01], [3.27, 4.41, 4.15], [10.36, 9.76, 8.68], [8.23, 2.53, 0.23], [8.93, 4.28, 2.41], [1.93, 10.64, 10.42], [8.66, 8.34, 9.36], [7.5, 6.91, 2.28], [0.3, 8.81, 0.33], [0.86, 1.76, 8.45], [10.63, 8.57, 6.31], [4.34, 8.76, 9.69], [6.8, 10.5, 8.92], [6.54, 0.47, 0.64], [9.26, 9.71, 4.1], [8.14, 5.76, 4.49], [2.24, 8.5, 5.25], [4.63, 6.79, 1.52], [3.91, 1.41, 1.08], [0.39, 5.66, 5.35], [9.78, 6.21, 0.09], [4.25, 8.68, 3.78], [1.96, 2.7, 5.78], [5.54, 6.17, 3.86], [6.85, 9.87, 3.08]], "Si": [[9.6, 9.43, 10.15], [4.22, 1.91, 10.17], [6.98, 0.56, 2.2]]}}, "density": {"method": "The volume that VASP's r²SCAN+rVV10 gave after the learned potential's quench.", "known_error": "It was 4% from the measured density (root mean square) in 45 oxide glasses and dense films.", "g_per_cm3": 4.38}, "thermal_conductivity": {"method": "Calculated by the harmonic theory of Allen and Feldman, in r²SCAN+rVV10 without spin, by our plane-wave PAW DFT code. That relaxed the cell's atoms again at its volume, to 0.003 eV/Å, and found its force constants by perturbation theory, at 500 eV and Γ. They were interpolated to 4×4×4 wavevectors, with the long-ranged forces of the Born charges. A mode's diffusivity sums its couplings to the others by the heat flux, and we gave that sum's delta function a Gaussian's standard deviation of 1.4 meV, which is four spacings of the lower half of the modes. The modes have Bose–Einstein statistics, and the structure is frozen at every temperature. Anharmonicity, the long free paths of sound waves, any electrons' heat and a film's interfaces are left out.", "known_error": "It usually reads low, and it failed its check on films. For about 55 bulk oxide glasses at room temperature, it gave a median 0.8 of the measured value, and 0.65 to 1.1 for eight in ten. About a quarter of those were measured as diffusivities, which we multiplied by our own heat capacities. For 19 oxide and nitride films the median was 0.8 too, but that range was 0.5 to 1.6, and it predicted the changes between one laboratory's films no better than assuming none. In–Zn and In–Ga–Zn oxides read 0.45 to 0.75, and no oxide of Hf or Zr could be checked. Other temperatures are nearly unchecked, and the cold values can be much lower still, as Si₃N₄'s was at 100 K.", "cautions": ["Some of these results are doubtful; see the notes after them."], "at_300_k_w_per_m_k": 1.07, "along_x_y_and_z_at_300_k_w_per_m_k": [1.08, 1.05, 1.08], "by_temperature_w_per_m_k": {"100 K": 0.414, "150 K": 0.647, "200 K": 0.83, "250 K": 0.968, "300 K": 1.07, "400 K": 1.2, "500 K": 1.28, "600 K": 1.33}, "notes_on_the_results": {"cautions": ["In this cell, some interpolated modes away from Γ are imaginary, and are left out.", "In this cell, halving or doubling the Gaussian changes the value at 100 K by 20%."]}}, "dielectric_response": {"method": "Perturbation theory in r²SCAN+rVV10 by our DFT code, on a shifted 2×2×2 mesh, with the ions' part from the harmonic modes at Γ. One soft mode can dominate that part in a cell.", "known_error": "These weren't themselves checked against measurements. In 356 oxide cells both constants were a median 2% above those of a method in VASP, whose static constant erred by about 25% against measured oxides. That one was 1.6 to 1.8 times too high for five of nine films with much La or Zr, and only 0.4 to 0.6 of the four highest measured constants, those of Nb₂O₅, SrTa₂O₆, LaLuO₃ and a bismuth borate.", "electronic_dielectric_constant": 3.13, "static_dielectric_constant": 11.8, "mean_born_charges_e": {"Al": 2.77, "Hf": 4.44, "N": -2.27, "O": -1.96, "Si": 3.38}}, "run_times": ["r²SCAN+rVV10 relaxation, perturbation theory with a field and Allen–Feldman sums in our DFT code (105 atoms): 502 s on 16 vCPUs (AMD EPYC)."]}